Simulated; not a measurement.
{"formula": "Li2PmTbTe4", "space_group": "P2/m", "property": "relaxed structure and formation energy", "method": {"name": "r²SCAN+rVV10", "program": "our DFT code"}, "notes": ["A learned potential took the relaxation's first steps, and DFT finished it. No distortion of lower symmetry was looked for, except any that an order of spins or orbitals brings, so the crystal may be unstable against one.", "The values with spin–orbit coupling rest on a further run, with no atom moved. All the others leave it out. In our tests on six compounds, our DFT code and VASP differed by 0.01 eV per atom on average in the coupling's effect on the formation energy.", "The hull is built from a list of measured and predicted phases of these elements, in the same method. Most of those were relaxed by a learned potential and then loosely by DFT, which in a few left the potential's cell as it was.", "The density takes Pm's mass number as 145.", "A label such as Li1 counts that element's sites, in the structure's order.", "The formation energy is relative to bcc Li, double hcp Pm, hcp Tb (taken without spin, though weak 5d moments would lower that metal by about 20 meV per atom in r²SCAN with 4f frozen) and trigonal Te.", "Our list of phases has no other structure of this formula, so none was compared.", "Pm and Tb are calculated as trivalent, with their 4f electrons held in the core, so those moments and levels are left out. Their PAW files are pslibrary's, regenerated with an added f projector that was set by agreement with VASP.", "Holding 4f in the core leaves false steps in formation energy from one lanthanide to the next. The energy above the hull mostly cancels these steps. A frozen 4f shell overstates the lanthanides' contraction. In our r²SCAN tests against measured cells, insulators' volumes were typically 2% too large with Pr or Nd and 1 to 2% too small with Dy to Tm, against 0.5% too large with Y, La or Lu.", "Promethium has no stable isotope, so this crystal is radioactive.", "Without spin–orbit coupling, a narrow gap in r²SCAN+rVV10 of a compound of Sb, Te, Hg or Tl can be too wide as well as too narrow.", "With spin–orbit coupling a gap in r²SCAN+rVV10 is usually too narrow, so it needn't be nearer the real one than the gap without.", "Its values with spin–orbit coupling are our DFT code's without it, plus the changes that VASP finds in r²SCAN, since our DFT code can't add it with our PAW files that hold 4f electrons in the core."], "structure": {"cell": {"a": 7.471, "b": 4.371, "c": 7.574, "beta": 109.73}, "sites": [["Li", "1a", 0, 0, 0], ["Li", "1f", 0, 0.5, 0.5], ["Pm", "1e", 0.5, 0.5, 0], ["Tb", "1g", 0.5, 0, 0.5], ["Te", "2m", 0.2404, 0, 0.7421], ["Te", "2n", 0.2431, 0.5, 0.2523]], "relaxed_in": "r²SCAN+rVV10", "before_relaxation": {"source": "a calculated one from the Alexandria database", "space_group": "P2/m", "cell": {"a": 7.514, "b": 4.399, "c": 7.615, "beta": 109.73}, "sites": [["Li", "1a", 0, 0, 0], ["Li", "1f", 0, 0.5, 0.5], ["Pm", "1e", 0.5, 0.5, 0], ["Tb", "1g", 0.5, 0, 0.5], ["Te", "2m", 0.2402, 0, 0.7424], ["Te", "2n", 0.2427, 0.5, 0.2521]]}}, "values": {"formation_energy_eV_per_atom": -1.529, "energy_above_hull_meV_per_atom": 0, "band_gap_eV": 1.08, "gap_is_direct": true, "least_direct_gap_eV": 1.08, "density_g_per_cm3": 5.91, "volume_Å3_per_atom": 29.1, "magnetic_order_without_4f_moments": "none", "formation_energy_with_spin_orbit_eV_per_atom": -1.515, "band_gap_with_spin_orbit_eV": 0.82, "least_direct_gap_with_spin_orbit_eV": 0.82, "dimensions_of_bonding": 3, "is_polar": false, "nearest_neighbours_Å": {"Li–Te": 3.02, "Tb–Te": 3.09, "Pm–Te": 3.13}, "neighbours": {"Li1": "6 Te (4 at 3.06 and 2 at 3.07 Å) [LiTe₆ octahedron]", "Li2": "6 Te at 3.02 Å [LiTe₆ octahedron]", "Pm": "6 Te at 3.13 Å [PmTe₆ octahedron]", "Tb": "6 Te at 3.09 Å [TbTe₆ octahedron]", "Te1": "3 Li (2 at 3.02 and 1 at 3.07 Å), 1 Tb at 3.09 Å and 2 Pm at 3.13 Å", "Te2": "3 Li (1 at 3.02 and 2 at 3.06 Å), 2 Tb at 3.09 Å and 1 Pm at 3.13 Å"}, "lowest_mixture_of_other_formulas": [{"formula": "LiTbTe2", "space_group": "R-3m", "share_of_atoms": 0.5, "formation_energy_eV_per_atom": -1.53, "structure_is_by_analogy": true}, {"formula": "Pm2Te3", "space_group": "Pnma", "share_of_atoms": 0.312, "formation_energy_eV_per_atom": -1.732, "structure_is_by_analogy": true}, {"formula": "Li2Te", "space_group": "Fm-3m", "share_of_atoms": 0.188, "formation_energy_eV_per_atom": -1.178, "structure_is_from": "the Materials Project"}], "energy_above_that_mixture_meV_per_atom": -2}, "notes_on_the_results": {"notes": ["Through its 6 Te, Li1 shares edges with 6 Li, 4 Pm and 2 Tb, and corners with 6 Tb. Through its 6 Te, Li2 shares edges with 6 Li, 2 Pm and 4 Tb, and corners with 6 Pm. Through its 6 Te, Pm shares edges with 6 Li, 2 Pm and 4 Tb, and corners with 6 Li. Through its 6 Te, Tb shares edges with 6 Li, 4 Pm and 2 Tb, and corners with 6 Li.", "No moments survive from a start with parallel spins.", "The band gap is direct, at Γ. The conduction bands are as low at the zone-boundary point k = (0.5, 0.5, −0.5), to within 0.01 eV. Here k is in the reciprocal axes of the conventional cell.", "In VASP's r²SCAN, the gap with spin–orbit coupling is 0.86 eV, against 1.12 eV without it. Its band edges weren't searched for again with spin–orbit coupling, so its gap with that may be too wide."], "on_the_method": {"known_error": "On compounds with a large volume per atom in our tests, it missed measured formation enthalpies by 0.06 eV per atom and volumes by 1.7% on average. Its competing phases and elements may have used any of our builds. Put on one zero, their energies agreed within 0.13 meV per atom in nine of ten, but about one magnetic run in fifty ended in another state."}}, "run_times": {"relaxation_and_ground_state": ["The learned potential PET-OMat, first guess at the structure, which DFT may not use (8 atoms): 10 s on 4 vCPUs (AMD EPYC).", "Our DFT code, r²SCAN+rVV10 single point, 2 runs (8 atoms): 13 s (168 k-points) and 18 s (48 k-points, spin-polarised) on 4 vCPUs (Intel Xeon).", "Our DFT code, r²SCAN+rVV10 relaxation (8 atoms, 48 k-points, 5 steps): 15 s on 4 vCPUs (Intel Xeon).", "Our DFT code, r²SCAN+rVV10 single point with band energies (8 atoms, 48 k-points, bands at 108 k-points): 11 s on 16 vCPUs (Intel Xeon).", "Our DFT code, r²SCAN+rVV10 single point with band energies (8 atoms, 48 k-points, bands at 20 k-points): 11 s on 4 vCPUs (Intel Xeon)."]}}